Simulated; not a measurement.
{"formula": "LuCd", "space_group": "Pm-3m", "property": "plasma frequency and Fermi velocity", "method": {"name": "r²SCAN", "program": "The DFT code and BoltzTraP2 26.3.1", "known_error": "In our tests on 28 metals, its plasma frequencies missed the measured ones by 13% in the median and were mostly too high, most of all in the magnets Fe and FeSn, at 1.7 and 2.6 times the measured."}, "notes": ["BoltzTraP2 interpolated the bands from 168 irreducible k-points. The sums over the Fermi surface are at 300 K, without spin–orbit coupling. The plasma frequency is Drude's, unscreened. All electrons are taken to have one mean free path λ, which isn't calculated. Correlations that make electrons heavier are left out."], "structure": {"cell": {"a": 3.643}, "sites": [["Lu", "1a", 0, 0, 0], ["Cd", "1b", 0.5, 0.5, 0.5]], "relaxed_in": "r²SCAN", "starting_structure": "a calculated one from the Materials Project"}, "values": {"plasma_frequency_eV": 5.18, "rms_fermi_velocity_1e5_m_per_s": 6.4, "resistivity_times_mean_free_path_1e-16_ohm_m2": 12.0}, "ground_state": {"method": "r²SCAN", "program": "dft", "energy_above_hull_meV_per_atom": 0, "magnetic_order": "none"}, "run_times": {"this_property": ["r²SCAN single point with band energies, 3 runs (2 atoms, 11×11×11 k-mesh): from 6 s (bands at 70 k-points) to 8 s (bands at 320 k-points) on 4 vCPUs, summing to 21 s.", "BoltzTraP2, band interpolation and Boltzmann transport, 2 runs (2 atoms, 3 bands): 6 s (70 irreducible k-points) and 7 s (168 irreducible k-points) on 4 vCPUs (AMD EPYC).", "Together these used 2.3 vCPU-minutes."]}}